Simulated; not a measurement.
{"formula": "TmPt3", "space_group": "Pm-3m", "property": "relaxed structure and ground state", "method": {"name": "r²SCAN0", "program": "our DFT code", "in_general": "The crystal is relaxed with density functional theory in our DFT code, a plane-wave PAW code, using r²SCAN0, a hybrid of r²SCAN with a quarter of exact exchange, with spin. DFT starts from a learned potential's guess (PET-MAD or PET-OMat) where that lies near the starting structure, and from the starting structure too where the guess goes far. A few collinear magnetic orders are tried wherever a moment survives, and the relaxation keeps the starting symmetry unless such an order lowers it. All this is at 0 K, for perfectly ordered crystals, without zero-point energy, spin–orbit coupling, a Hubbard U or long-range dispersion forces. Here r²SCAN relaxes each crystal first and searches its magnetic orders. r²SCAN0 then relaxes it again on a coarser k-mesh, and its energy is corrected to the usual mesh by the change that r²SCAN shows between the two. In HSE06, where we tested it, that leaves an error of about 2 meV per atom in an insulator, and up to 20 in a metal. Where both functionals give a crystal no moments and a gap of over 0.15 eV, and r²SCAN shows that the coarser mesh displaces its structure, that is corrected in the same way.", "caveats": ["Holding 4f in the core can leave false steps in formation energy against La and Lu, which keep it in the valence. We haven't measured them in r²SCAN0. A frozen 4f shell overstates the lanthanides' contraction. In our r²SCAN tests against measured cells, insulators' volumes were typically 2% too large with Pr or Nd and 1 to 2% too small with Dy to Tm, against 0.5% too large with Y, La or Lu.", "Our PAW files hold the 4f electrons of Tm in the core, as those of a trivalent ion, so its 4f moments and levels are left out unless a method treats that shell by name."]}, "notes": ["Tm is calculated as trivalent, with its 4f electrons held in the core, so their moment and levels are left out. Its PAW file is pslibrary's, regenerated by Quantum ESPRESSO 7.5's atomic code with an added f projector that was set by agreement with VASP.", "Holding 4f in the core can leave false steps in formation energy against La and Lu, which keep it in the valence. We haven't measured them in r²SCAN0. A frozen 4f shell overstates the lanthanides' contraction. In our r²SCAN tests against measured cells, insulators' volumes were typically 2% too large with Pr or Nd and 1 to 2% too small with Dy to Tm, against 0.5% too large with Y, La or Lu.", "r²SCAN0 began from r²SCAN's result, and ran on a coarser k-mesh. Its energy is corrected to the usual mesh by the change that r²SCAN shows between the two, which in a metal leaves it uncertain by 5 to 20 meV per atom."], "caution": "Some of these results are doubtful; see the notes after them.", "values": {"volume_Å3_per_atom": 16.4, "density_g_per_cm3": 19.09, "band_gap_eV": 0.0, "magnetic_order_without_4f_moments": "none"}, "structure": {"cell": {"a": 4.033}, "sites": [["Tm", "1a", 0, 0, 0], ["Pt", "3c", 0, 0.5, 0.5]], "relaxed_in": "r²SCAN0", "starting_structure": "a measured one from the Crystallography Open Database", "before_relaxation": {"space_group": "Pm-3m", "cell": {"a": 4.04}, "sites": [["Tm", "1a", 0, 0, 0], ["Pt", "3c", 0, 0.5, 0.5]]}}, "measured": ["Measured at an unlisted temperature: a = 4.040 Å (Erdmann and Keller, Journal of Solid State Chemistry 7, 40, 1973; COD 1523571). The relaxed volume is 0.5% smaller."], "notes_on_the_results": {"notes": ["Relaxed TmPt₃: space group Pm-3m, 4 atoms in the primitive cell, 16.40 Å³ per atom, 19.09 g/cm³", "Neighbours: Tm has 12 Pt at 2.85 Å [cuboctahedron]. Pt has 4 Tm at 2.85 Å and 8 Pt at 2.85 Å [cuboctahedron].", "Formation energy: −1.334 eV per atom, from hcp Tm (space group P6_3/mmc, with weak ferromagnetic 5d moments in r²SCAN0) and fcc Pt (space group Fm-3m; taken without spin, since in our test a weakly magnetic state that lay 0.09 eV per atom lower on a coarse k-mesh couldn't be kept through a relaxation).", "Magnetism: no moments. Tm's 4f moment is left out, since its 4f electrons are held in the core. No lower state with moments came from a search in r²SCAN, or from a start with high spins in r²SCAN0.", "r²SCAN had relaxed the crystal to 16.68 Å³ per atom.", "Band gap (r²SCAN0): none, so it is a metal."], "on_the_method": {"caveats": ["Formation energy: −1.334 eV per atom, from hcp Tm (space group P6_3/mmc, with weak ferromagnetic 5d moments in r²SCAN0) and fcc Pt (space group Fm-3m; taken without spin, since in our test a weakly magnetic state that lay 0.09 eV per atom lower on a coarse k-mesh couldn't be kept through a relaxation)."]}}, "run_times": {"this_calculation": ["Our DFT code, r²SCAN single point, 6 runs (4 atoms): from 4 s (128 k-points, spin-polarised) to 8 s (3,456 k-points) on 4 vCPUs (AMD EPYC), summing to 31 s.", "Our DFT code, r²SCAN relaxation, 2 runs (4 atoms, 5 steps): 14 s (9×9×9 k-mesh) and 16 s (3,456 k-points) on 4 vCPUs (AMD EPYC).", "Our DFT code, r²SCAN0 single point, 3 runs (4 atoms, 500 k-points): from 59 s to 2.3 min (spin-polarised) on 16 vCPUs, summing to 5.2 min.", "Our DFT code, r²SCAN0 relaxation (4 atoms, 500 k-points, 5 steps): 1.7 min on 16 vCPUs (AMD EPYC).", "Together these used 1.9 vCPU-hours."]}}